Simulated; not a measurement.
{"property": "capture of carriers at a defect's level", "host": "4H-SiC", "formula": "SiC", "space_group": "P6_3mc", "defect": "a vacancy of Si", "symbol": "v_Si", "level": "(-1/-2)", "lies_on": "the quasi-cubic site of Si", "series": ["Capture at the levels of v_Si in 4H-SiC", "Capture at the (-1/-2) level of v_Si in 4H-SiC, alone and with a neighbouring defect", "Capture at the (-1/-2) level of defects on a site of Si in 4H-SiC", "Capture at the (-1/-2) level of a vacancy on a group-IV site, in several hosts"], "method": "Every value is calculated by DFT, and not measured, in our plane-wave PAW DFT code. Each is under its method's name: the screened hybrid HSE06; DD-r²SCAN, which is r²SCAN with a share of 1/ε∞ = 0.151 of unscreened exact exchange; the middle-range hybrid HISS; or plain r²SCAN, whose gap is too narrow. The cell has 160 sites, on r²SCAN's lattice, with a shifted 2×2×2 k-mesh and smooth cutoffs centred on 390 eV (HSE06, DD-r²SCAN, HISS and r²SCAN). Each charge's start came from a search of many sites, shapes and spins in r²SCAN and HSE06, on an earlier build. HSE06 relaxed those starts. To find two states that a downhill path joins, one charge's structure is then given the other charge and relaxed. Each method relaxed both states at those spins, and followed each along the line through the minima, with closed shells kept unpolarised. Lower electronic states were searched for at both minima's structures, and not at the other points. The points take a looser SCF tolerance than the default, which moved a test's energy by under 0.2 meV. Where the carrier leaves its orbital on the defect, the difference of the two curves is extended as a straight line. Levels have Kumagai and Oba's correction (Phys. Rev. B 89, 195205), and count from that method's own band edges. The ions beyond the cell are added, as a second vibration that a point charge displaces, to the relaxation energies, Huang–Rhys factors, light, barriers and cross-sections. Cross-sections follow Alkauskas, Yan and Van de Walle (Phys. Rev. B 90, 075202), on each method's anharmonic curves. All take HSE06's electron–phonon coupling with the bands within 26 meV of the edge, uncorrected for the cell's charge, and a point charge's Sommerfeld factor at HSE06's harmonic mean mass. That analysis is by our own code. There is no spin–orbit coupling, dispersion term, vibrational entropy or narrowing of the gap by vibrations.", "lab_check": {"result": "This kind missed most of the marks that were set before it was compared with measurements. Only its levels passed. The figures are HSE06's, mostly for Si, Ge and GaN, and no gate oxide or silicon nitride was checked.", "levels": "Passed in HSE06 and DD-r²SCAN, and missed in the other two. 55 of 57 were found, and missed by 0.13 eV on average (10% of the gap), and by up to 0.67. DD-r²SCAN's missed by 0.13, HISS's by 0.18 and r²SCAN's by 0.28. Differences within a host missed by 0.14 eV, which is 90% of their mean size, though those over 0.2 eV had the right sign in 93% of pairs. The only three in oxides (Ga₂O₃ and ZnO) were all about 0.4 eV too shallow (34 to 71% of their depth). HSE06's gaps of GaN and AlN are 8% too narrow, and the other hybrids' 5 to 16% too wide. Oxides' gaps may be further off.", "relaxation_energies": "Missed. 20 were too large by 0.17 eV on average (53% of the measured mean), as an offset and not a factor, and the other hybrids' were larger still. In GaN about 0.07 eV of that comes from how the measured ones are defined. Changes within a host were good to 28%, and those over 0.1 eV had the right sign in 96% of pairs. Ten phonon energies were 37% too low, largely as they leave out the ions beyond the cell.", "light": "Missed. All 16 energies were too low, by 0.45 eV on average (17%; DD-r²SCAN's missed by 12% and HISS's by 11%) and by up to 1.3 in ZnO, though changes over 0.2 eV within a host all had the right sign. Ten widths in GaN were within 11% on average, but their order was unreliable.", "cross_sections": "Missed badly. 30 of 44 got a value. The 16 that release under three times their relaxation energy were off by a median factor of 10, and by up to 10⁵. The other 14 were off by a median factor of about 6,000, and by up to 10¹⁰ or more, nearly all too low, as were all 7 at attractive centres.", "barriers": "Missed. The cross-sections' own had a value for only 11, which missed by 0.02 eV on average, or as much as their size. Of the 16 classical barriers on the curves, 8 were under 0.1 eV, and the rest were 0.12 to 2.3 eV. So a high barrier or a small cross-section here doesn't show that the real capture is slow."}, "known_error": "A random sample, of 69 levels of 25 defects, was repeated in HSE06 in a cell about twice as large, at one k-point. In gaps over 2 eV the levels moved by 0.3% of the gap on average, the relaxation energies by 1.5% of their mean and the barriers by 5% of theirs. In narrower gaps those were 1.3%, 7% and 27%, the last mostly in a few cases. Cross-sections typically moved under twofold, but at worst by over 10⁵ (in Ge). By the later, fuller set of those repeats, about one in nine distances between the minima, and one in seven Huang–Rhys factors, moved by 10% or more. Searching 26 crossings in all coordinates changed their barriers by about 20% of their mean, and lowered 5 by over 0.1 eV. In a small cell, VASP's HSE06 repeated 172 sums of the two relaxation energies to 0.3% of their mean in the wider gaps, and to 0.5% in the narrower. In one more it ended in another electronic state, and was 55% higher. A barrier that rests on an extended curve is rough. Searching 61 defects again, with three times the random moves, found a lower state at 7 of their 183 stable charges (4%).", "definitions": "Q is the mass-weighted distance along the straight line from the higher charge's minimum (x = 0) to the lower's (x = 1). A charge's relaxation energy is its energy at the other's structure above its own minimum. Its phonon energy is from the cell's curvature along Q about that minimum, and its Huang–Rhys factor counts the phonons in its relaxation. A barrier on the curves is the least classical energy at which the two states meet, with the carrier at its band's edge. Tunnelling or a crossing off the line can make a real activation energy far lower, and a repulsive centre's field adds to it. Marcus's is (released − λ)²/4λ, for the mean relaxation energy λ, where the two are within twofold. A capture is inverted if it releases more than the final charge's relaxation energy. Light's energies are vertical ones, between the level and that band's edge. They're given where they lie in the gap and both charges keep the carrier on the defect, and don't show that it glows. A width is at half height, for a Gaussian. It takes one vibration along the line for all those in the cell, and so is narrower than they would give wherever soft and stiff ones both take part. A cross-section is for direct capture by many phonons alone, into one final structure, and is the coefficient over √(3kT/m), with the density-of-states mass. It leaves out capture through excited or hydrogen-like states, other vibrations, Auger capture and light, so a real one can be far larger. The carrier is taken to be in its band, though many oxides trap holes by themselves. A host's atom between the sites, with an empty site beside it, has sometimes just swung aside by about 1 Å, with its bonds whole. A small v is a vacancy.", "notes_with_values_in_HSE06_unless_they_name_another_method": ["Some of these results are doubtful; see the notes after them."], "band_gap_eV": {"HSE06": 3.14, "DD-r²SCAN": 3.5, "HISS": 3.68, "r²SCAN": 2.61}, "level_above_valence_band_eV": {"HSE06": 2.39, "DD-r²SCAN": 2.56, "HISS": 2.74, "r²SCAN": 2.0}, "distance_between_the_minima_u½Å": {"HSE06": 0.72, "DD-r²SCAN": 0.75, "HISS": 0.81, "r²SCAN": 0.64}, "longest_move_of_an_atom_Å": {"HSE06": 0.05, "DD-r²SCAN": 0.05, "HISS": 0.06, "r²SCAN": 0.05}, "part_of_each_relaxation_energy_from_ions_beyond_the_cell_eV": 0.09, "states": [{"charge": -1, "net_spin_μB": 3, "structure_in_HSE06": "A 4-fold site of Si is empty.", "relaxation_energy_eV": {"HSE06": 0.34, "DD-r²SCAN": 0.36, "HISS": 0.41, "r²SCAN": 0.29}, "phonon_energy_meV": {"HSE06": 63, "DD-r²SCAN": 62, "HISS": 63, "r²SCAN": 64}, "Huang_Rhys_factor": {"HSE06": 4.7, "DD-r²SCAN": 5.1, "HISS": 5.9, "r²SCAN": 3.9}}, {"charge": -2, "net_spin_μB": 2, "structure_in_HSE06": "A 4-fold site of Si is empty.", "relaxation_energy_eV": {"HSE06": 0.31, "DD-r²SCAN": 0.35, "HISS": 0.43, "r²SCAN": 0.28}, "phonon_energy_meV": {"HSE06": 66, "DD-r²SCAN": 67, "HISS": 70, "r²SCAN": 67}, "Huang_Rhys_factor": {"HSE06": 4.2, "DD-r²SCAN": 4.6, "HISS": 5.5, "r²SCAN": 3.6}}], "electron_capture": {"reaction": "v_Si(-1) + e⁻ → v_Si(-2)", "centre": "repulsive", "energy_released_eV": {"HSE06": 0.75, "DD-r²SCAN": 0.94, "HISS": 0.94, "r²SCAN": 0.6}, "barrier_rests_on_an_extended_curve_in": "HSE06, DD-r²SCAN, HISS and r²SCAN", "barrier_on_the_curves_eV": {"DD-r²SCAN": "0.2 to 0.4, by where the extension begins", "r²SCAN": 0.08}, "Marcus's_barrier_eV": {"HSE06": 0.14, "DD-r²SCAN": 0.24, "HISS": 0.16, "r²SCAN": 0.09}, "emitted_light_eV": {"HSE06": 0.44, "DD-r²SCAN": 0.59, "HISS": 0.51, "r²SCAN": 0.33}, "its_width_at_0_K_eV": {"HSE06": 0.33}, "absorbed_light_that_frees_the_carrier_eV": {"HSE06": 1.09, "DD-r²SCAN": 1.3, "HISS": 1.35, "r²SCAN": 0.89}, "direct_multiphonon_cross_section_at_300_K_cm²": {"HSE06": 1e-19, "HISS": 1.9e-19, "r²SCAN": 3.4e-19}, "its_range_among_the_hybrids_in_decades": 0.3, "in_HSE06": {"coupling_eV_per_u½Å": 0.0094, "coupling_taken_at": "v_Si(-2)", "Sommerfeld_factor_at_300_K": 0.014, "coefficient_at_300_K_cm³_per_s": 2e-12, "cross_section_cm²": {"150 K": 2.5e-20, "450 K": 2.3e-19}, "its_activation_energy_near_300_K_eV": 0.05}}, "hole_capture": {"reaction": "v_Si(-2) + h⁺ → v_Si(-1)", "centre": "attractive", "energy_released_eV": {"HSE06": 2.39, "DD-r²SCAN": 2.56, "HISS": 2.74, "r²SCAN": 2.0}, "barrier_on_the_curves_eV": {"HSE06": "over 2.5", "DD-r²SCAN": "over 2.5", "HISS": "over 2.5", "r²SCAN": "over 2.5"}, "Marcus's_barrier_eV": {"HSE06": "over 2.5", "DD-r²SCAN": "over 2.5", "HISS": "over 2.5", "r²SCAN": "over 2.5"}, "emitted_light_eV": {"HSE06": 2.05, "DD-r²SCAN": 2.2, "HISS": 2.33, "r²SCAN": 1.72}, "its_width_at_0_K_eV": {"HSE06": 0.38, "DD-r²SCAN": 0.39, "HISS": 0.42, "r²SCAN": 0.36}, "absorbed_light_that_frees_the_carrier_eV": {"HSE06": 2.7, "DD-r²SCAN": 2.91, "HISS": 3.17, "r²SCAN": 2.28}, "doubts_on_the_cross_section": "In HSE06 the capture releases over three times its relaxation energy, where one vibration gives far too little, and other routes usually take over. An attractive centre often captures much faster through its hydrogen-like states.", "direct_multiphonon_cross_section_at_300_K_cm²": {"HSE06": "under 1e-24", "DD-r²SCAN": "under 1e-24", "HISS": "under 1e-24", "r²SCAN": "under 1e-24"}, "in_HSE06": {"coupling_eV_per_u½Å": 0.012, "coupling_taken_at": "v_Si(-1)", "Sommerfeld_factor_at_300_K": 27.0}}, "agreement_between_methods": {"the_level_lies": {"in the gap's upper half": "HSE06, DD-r²SCAN, HISS and r²SCAN"}, "the_lower_barrier_on_the_curves_is": {"the electron's": "HSE06, HISS and r²SCAN"}, "the_electron's_capture_is": {"inverted": "HSE06, DD-r²SCAN, HISS and r²SCAN"}, "the_hole's_capture_is": {"inverted": "HSE06, DD-r²SCAN, HISS and r²SCAN"}, "range_of_λ_among_the_hybrids_as_percent_of_its_mean": 26}, "atoms_in_HSE06": {"orbital_that_takes_the_carrier": "By Löwdin's projections at x = 0.5 and one k-point, which can make like atoms differ, it has 40% on C1 (mostly p) and 27% on C4 (mostly p), and 5% on the half of the atoms that is furthest from the defect.", "bonds_and_near_distances_that_change_most_Å_from_-1_to_-2": ["Si6–C4 1.840 → 1.788", "C2–C3 3.352 → 3.401", "C1–Si3 1.834 → 1.786", "Si5–C1 1.834 → 1.797", "Si4–C1 1.834 → 1.797", "Si2–C4 1.831 → 1.796", "C4–Si1 1.831 → 1.796"], "shortest_distances_between_a_vacancy's_neighbours_Å": ["C–C 3.34 → 3.36 (3.08 in the perfect crystal)", "C–C 3.35 → 3.35 (3.08 in the perfect crystal)", "C–C 3.34 → 3.36 (3.08 in the perfect crystal)", "C–C 3.36 → 3.37 (3.08 in the perfect crystal)", "C–C 3.36 → 3.37 (3.08 in the perfect crystal)", "C–C 3.35 → 3.40 (3.08 in the perfect crystal)"], "columns": "atom | place at x = 0, in Å from the defect's middle | move to x = 1, in Å | moments at x = 0 and 1, in μB | Bader charges likewise", "nearest_atoms": ["C1 | 0.00 0.00 2.05 | -0.02 -0.01 -0.01 | 0.46 0.07 | -2.39 -2.73", "C2 | 0.00 -1.94 -0.68 | 0.00 -0.03 -0.02 | 0.49 0.53 | -2.36 -2.30", "C3 | -1.68 0.97 -0.68 | -0.02 0.01 -0.02 | 0.49 0.53 | -2.36 -2.30", "C4 | 1.68 0.97 -0.68 | -0.01 -0.01 -0.02 | 0.49 0.14 | -2.36 -2.68", "Si1 | 3.07 -0.01 0.01 | -0.03 0.03 -0.02 | 0.04 0.02 | 2.88 2.87", "Si2 | 1.53 2.66 0.01 | 0.01 -0.04 -0.02 | 0.04 0.02 | 2.88 2.87", "Si3 | -1.54 -0.89 2.51 | 0.03 0.02 0.01 | 0.04 0.01 | 2.87 2.87", "Si4 | 0.00 1.77 2.51 | 0.00 -0.05 -0.01 | 0.04 0.01 | 2.87 2.86", "Si5 | 1.54 -0.89 2.51 | -0.04 0.03 -0.01 | 0.04 0.01 | 2.87 2.86", "Si6 | 1.54 0.89 -2.51 | 0.01 0.01 0.03 | 0.05 0.01 | 2.86 2.87"]}, "curves_in_HSE06": {"columns": "x | Q in u½Å | the cell's energy in eV above its own minimum, of v_Si(-1) | of v_Si(-2). Brackets mark a point that the curve leaves out, as one charge's electrons are changing their state there or before it, and a dash one that wasn't obtained.", "points": ["-3.35 | -2.39 | 2.595 | –", "-2.45 | -1.75 | 1.398 | –", "-1.59 | -1.14 | 0.597 | –", "-0.76 | -0.54 | 0.137 | (0.453)", "0.00 | 0.00 | 0.000 | 0.226", "0.25 | 0.18 | 0.015 | 0.137", "0.50 | 0.36 | 0.061 | 0.064", "0.75 | 0.54 | 0.138 | 0.016", "1.00 | 0.72 | 0.248 | 0.000", "1.74 | 1.24 | 0.766 | 0.150", "2.46 | 1.76 | 1.581 | 0.613", "3.18 | 2.27 | 2.707 | 1.412", "3.92 | 2.80 | 4.199 | 2.612"]}, "host_crystal": {"primitive_cell_Å": ["3.0779 0.0000 0.0000", "-1.5390 2.6655 0.0000", "0.0000 0.0000 10.0772"], "supercell_matrix": [[0, 4, 0], [2, -1, -1], [-5, -2, 0]], "nearest_image_Å": 12.3, "means_over_directions_in_r²SCAN": {"optical_permittivity": 6.64, "static_permittivity": 10.0, "mean_longitudinal_optical_phonon_meV": 121}, "masses_of_one_band_and_valley_in_HSE06": {"electron": {"density_of_states": 0.35, "harmonic_mean": 0.34}, "hole": {"density_of_states": 1.6, "harmonic_mean": 0.68}}}, "notes_on_the_results": {"notes_with_values_in_HSE06_unless_they_name_another_method": ["This v_Si(-1) lies 0.03 eV above the lowest that was found at that charge, which lies on the hexagonal site of Si. The level between the two charges' lowest states, which needs a change of site, is at 2.42 eV from the valence band's edge.", "When the lowest v_Si(-1) was given an electron, it relaxed to a state 0.06 eV above the lowest v_Si(-2), which lies on the quasi-cubic site of Si.", "In DD-r²SCAN the range of the electron's barrier includes an extension from a point at which two orbitals seem to mix, which tends to be too high.", "In DD-r²SCAN, HISS and r²SCAN the carrier changes its orbital on the defect between the minima. The curves keep to one orbital, so barriers beyond that change are less sure."]}, "run_times": ["HSE06 relaxation and search for lower electronic states in our DFT code, 4 runs (159 atoms): 22 to 38 s each on one H200.", "HSE06 in our DFT code: both charges' relaxations, the points of both curves, and the searches for lower electronic states (159 atoms): 177 s on one H200.", "HSE06 relaxation of the perfect supercell, and band edges in the primitive cell, in our DFT code (160 atoms): 12 s on one H200.", "HSE06 electron–phonon couplings with the band edges in our DFT code (159 atoms): 135 s on one H200.", "DD-r²SCAN in our DFT code: both charges' relaxations, the points of both curves, and the searches for lower electronic states (159 atoms): 237 s on one H200.", "DD-r²SCAN relaxation of the perfect supercell, and band edges in the primitive cell, in our DFT code (160 atoms): 15 s on one H100.", "HISS in our DFT code: both charges' relaxations, the points of both curves, and the searches for lower electronic states (159 atoms): 297 s on one H200.", "HISS relaxation of the perfect supercell, and band edges in the primitive cell, in our DFT code (160 atoms): 33 s on one H200.", "r²SCAN in our DFT code: both charges' relaxations, the points of both curves, and the searches for lower electronic states (159 atoms): 584 s on 32 vCPUs (AMD EPYC).", "r²SCAN relaxation of the perfect supercell, and band edges in the primitive cell, in our DFT code (160 atoms): 17 s on 32 vCPUs (AMD EPYC)."]}